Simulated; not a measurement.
{"formula": "C7H17NaO10", "space_group": "P2_1", "property": "Bader charges", "method": {"name": "r²SCAN+rVV10, with Bader's analysis of the density", "program": "our DFT code", "known_error": "In our tests on over 100 crystals, our DFT code's and VASP's mean charges of an element differed by 0.01 e in the median, and by about 0.3 e at most, in perchlorates, where our DFT code's match a calculation with all the electrons."}, "notes": ["Sites are numbered by element in the order of the structure's list, and are given only where an element's atoms differ by 0.05 e or more.", "A Bader charge is not an oxidation state: in a salt it's usually smaller, and in an alloy it also counts how the atoms share the space.", "Our own script averages the atoms' charges, and gives any maximum of the density on a bond between two like atoms of a non-metal or metalloid to those atoms.", "The remaining notes are on the crystal's structure and ground state.", "The gap in r²SCAN+rVV10 is typically 20 to 30% too narrow, by our tests."], "values": {"mean_charges_e": {"Na": 0.9, "H": 0.39, "C": 0.69, "O": -1.23}, "charges_of_unlike_sites_e": {"H1": 0.62, "H2": 0.6, "H3": 0.63, "H4": 0.63, "H5": 0.63, "H6": 0.62, "H7": 0.04, "H8": 0.02, "H9": 0.63, "H10": 0.63, "H11": 0.03, "H12": 0.05, "H13": 0.05, "H14": 0.64, "H15": 0.02, "H16": 0.63, "H17": 0.07, "C1": 0.53, "C2": 0.51, "C3": 0.52, "C4": 1.73, "C5": 0.49, "C6": 0.52, "C7": 0.53, "O1": -1.19, "O2": -1.18, "O3": -1.19, "O4": -1.26, "O5": -1.27, "O6": -1.28, "O7": -1.2, "O8": -1.21, "O9": -1.2, "O10": -1.29}, "mean_basin_volumes_Å3": {"Na": 8.2, "H": 3.6, "C": 6.0, "O": 16.2}}, "structure": {"cell": {"a": 6.05, "b": 9.078, "c": 10.442, "beta": 102.52}, "sites": [["Na", "2a", 0.0054, -0.0004, 0.3027], ["H", "2a", -0.0027, 0.8662, 0.7686], ["H", "2a", 0.0356, 0.1528, 0.0923], ["H", "2a", 0.0231, 0.1801, 0.7868], ["H", "2a", 0.0957, 0.3184, 0.4662], ["H", "2a", 0.1996, 0.4725, 0.1224], ["H", "2a", 0.2379, 0.2202, 0.7343], ["H", "2a", 0.2307, 0.7208, 0.5411], ["H", "2a", 0.2377, 0.0411, 0.9372], ["H", "2a", 0.2476, 0.3079, 0.9417], ["H", "2a", 0.3074, 0.5587, 0.2499], ["H", "2a", 0.3624, 0.9246, 0.7765], ["H", "2a", 0.3873, 0.9513, 0.0796], ["H", "2a", 0.3863, 0.2216, 0.271], ["H", "2a", 0.432, 0.7999, 0.3734], ["H", "2a", 0.4169, 0.6766, 0.9709], ["H", "2a", 0.4735, 0.5064, 0.6859], ["H", "2a", 0.4251, 0.3939, 0.424], ["C", "2a", 0.2314, 0.8325, 0.5817], ["C", "2a", 0.2912, 0.0501, 0.0439], ["C", "2a", 0.2936, 0.8198, 0.733], ["C", "2a", 0.3644, 0.0863, 0.5463], ["C", "2a", 0.4025, 0.923, 0.526], ["C", "2a", 0.4399, 0.1861, 0.0781], ["C", "2a", 0.4693, 0.6988, 0.7736], ["O", "2a", 0.0154, 0.8977, 0.5353], ["O", "2a", 0.0988, 0.0541, 0.1017], ["O", "2a", 0.0985, 0.7807, 0.7803], ["O", "2a", 0.1242, 0.2618, 0.7775], ["O", "2a", 0.1615, 0.5254, 0.1962], ["O", "2a", 0.2465, 0.1578, 0.455], ["O", "2a", 0.3116, 0.3164, 0.0365], ["O", "2a", 0.3665, 0.5634, 0.725], ["O", "2a", 0.3696, 0.8977, 0.3884], ["O", "2a", 0.4558, 0.1396, 0.6586]], "relaxed_in": "r²SCAN+rVV10", "starting_structure": "a measured one from the Crystallography Open Database"}, "ground_state": {"method": "r²SCAN+rVV10", "program": "our DFT code", "energy_above_hull_meV_per_atom": 147, "magnetic_order": "none"}, "notes_on_the_results": {"notes": ["The basins leave out 2% of the cell, where the density is under 0.001 electrons per bohr³.", "The remaining notes are on the crystal's structure and ground state.", "Its volume ends 6% smaller than in the measured structure from which it began. The calculation leaves out thermal and zero-point expansion."]}, "run_times": {"this_property": ["Our DFT code, r²SCAN+rVV10 single point with Bader charges (70 atoms, 72 k-points): 57 s on 16 vCPUs (AMD EPYC)."]}}